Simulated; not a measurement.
{"formula": "Sr3Ge2O7", "space_group": "I4/mmm", "property": "refractive index and optical absorption", "method": {"name": "r²SCAN by independent particles, moved to HSE06's gap, without excitons, local fields, phonons or spin–orbit coupling", "program": "dft", "known_error": "In our tests on 54 crystals with direct gaps over 1.2 eV, it missed the refractive index measured below the gap by 3% on average, while Abbe numbers were about a quarter too high, and absorption near the edge was often only half the measured."}, "notes": ["The onsets share the error of HSE06's gap. In our tests on 31 oxides and halides of Zn, Cd, Ga, In, Ge, Sn or Sb, HSE06's gap was nearly always narrower than the measured one, by 0.55 eV on average.", "The remaining notes are on the crystal's structure and ground state.", "The gap in r²SCAN is typically 20 to 30% too narrow, by our tests."], "values": {"refractive_index_at_long_wavelengths": 1.92, "electronic_permittivity": 3.67, "refractive_index_at_589_nm": 1.95, "refractive_index_at_589_nm_by_polarisation": {"across c": 1.95, "along c": 1.96}, "birefringence_at_long_wavelengths": 0.011, "birefringence_at_589_nm": 0.012, "abbe_number": 36, "onset_of_direct_absorption_at_1_per_μm_eV": 3.96, "onset_above_band_gap_eV": 0.58, "onset_of_direct_absorption_at_10_per_μm_eV": 6.38, "direct_absorption_at_589_nm_per_μm": 0, "efficiency_of_an_ideal_solar_cell_0.5_μm_thick_by_direct_absorption_percent": 0.0}, "structure": {"cell": {"a": 3.823, "c": 19.938}, "sites": [["Sr", "2a", 0, 0, 0], ["Sr", "4e", 0, 0, 0.1838], ["Ge", "4e", 0, 0, 0.404], ["O", "2b", 0, 0, 0.5], ["O", "4e", 0, 0, 0.3094], ["O", "8g", 0, 0.5, 0.0947]], "relaxed_in": "r²SCAN", "starting_structure": "a calculated one from the Open Quantum Materials Database"}, "ground_state": {"method": "r²SCAN", "program": "dft", "energy_above_hull_meV_per_atom": 76, "magnetic_order": "none"}, "notes_on_the_results": {"notes": ["Every transition is moved up by 1.03 eV, which makes the least direct gap 3.94 eV, as in HSE06. The band gap in HSE06 is 3.38 eV, and without phonons nothing is absorbed between the two.", "The transition across r²SCAN's least direct gap, at Γ, is allowed: its Kane energy 2|p|²/m is 2.86 eV, as a mean over polarisations (4.3 across c and 0.00 along c). That is summed over the 2 transitions within about 0.03 eV of the lowest.", "Some polarisation reaches 1 per μm at 3.95 eV, and at 4.06 eV all of them do, a spread of 0.12 eV. By axis, it is first reached at 3.95 eV across c and 4.06 eV along c.", "Up to 11 eV, the mean ε₂, smoothed, has a peak of 0.86 at 4.5 eV."]}, "run_times": {"this_property": ["HSE06 single point with band energies (12 atoms, 72 k-points, bands at 1 k-point): 17 s on 16 vCPUs (AMD EPYC).", "r²SCAN single point with independent-particle optics, 2 runs (12 atoms, 100 k-points): 7 s (1 k-point for the optics, 34 empty bands) and 1.7 min (49 empty bands) on 4 vCPUs (AMD EPYC).", "Together these used 12 vCPU-minutes."]}}